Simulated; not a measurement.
{"formula": "Sr2CuTe2F2", "space_group": "P-4m2", "property": "relaxed structure and formation energy", "method": {"name": "r²SCAN", "program": "dft", "known_error": "On compounds other than oxides and halides in our tests, it missed measured formation enthalpies by 0.06 eV per atom and volumes by 1.6% on average. Its competing phases and elements may have used any of our builds. Put on one zero, their energies agreed within 0.13 meV per atom in nine of ten, but about one magnetic run in fifty ended in another state."}, "notes": ["A learned potential took the relaxation's first steps, and DFT finished it. No distortion of lower symmetry was looked for, except any that an order of spins or orbitals brings, so the crystal may be unstable against one.", "The values with spin–orbit coupling rest on a further run, with no atom moved. All the others leave it out.", "The hull is built from a list of measured and predicted phases of these elements, in the same method. Most of those were relaxed by a learned potential and then loosely by DFT, which in a few left the potential's cell as it was.", "In our tests the cohesive energies of 22 transition metals missed by 0.4 eV per atom on average, and a compound carries its elements' errors in proportion.", "The states at the Fermi level are averaged over about 0.1 eV.", "A label such as F1 counts that element's sites, in the structure's order.", "The formation energy is relative to fcc Sr (ferromagnetic in r²SCAN, unlike the real metal; the moments lower that metal by about 8 meV per Sr atom), fcc Cu, trigonal Te and F₂ molecules.", "Our list of phases has no other structure of this formula, so none was compared."], "values": {"formation_energy_eV_per_atom": -2.371, "energy_above_hull_meV_per_atom": 55, "cohesive_energy_eV_per_atom": 4.34, "band_gap_eV": 0.0, "states_at_fermi_level_per_eV_per_atom": 0.36, "unenhanced_sommerfeld_coefficient_mJ_per_K2_per_mol_of_atoms": 0.84, "density_g_per_cm3": 5.44, "volume_Å3_per_atom": 23.19, "magnetic_order": "none", "formation_energy_with_spin_orbit_eV_per_atom": -2.375, "band_gap_with_spin_orbit_eV": 0.0, "states_at_fermi_level_with_spin_orbit_per_eV_per_atom": 0.31, "dimensions_of_bonding": 3, "is_polar": false, "nearest_neighbours_Å": {"Sr–F": 2.49, "Cu–Te": 2.57}, "neighbours": {"Sr": "4 F at 2.49 Å and 4 Te at 3.45 Å [SrF₄Te₄ square antiprism]", "Cu": "4 Te at 2.57 Å [CuTe₄ tetrahedron]", "Te": "2 Cu at 2.57 Å (108° apart) and 4 Sr at 3.45 Å", "F1": "4 Sr at 2.49 Å", "F2": "4 Sr at 2.49 Å"}, "shortest_distances_of_other_pairs_Å": {"Sr–Cu": 3.91}, "lowest_mixture_of_other_formulas": [{"formula": "SrF2", "space_group": "Fm-3m", "share_of_atoms": 0.429, "formation_energy_eV_per_atom": -4.24, "structure_is_from": "the Materials Project"}, {"formula": "CuTe", "space_group": "C2/m", "share_of_atoms": 0.286, "formation_energy_eV_per_atom": -0.091, "structure_is_from": "our own calculations"}, {"formula": "SrTe", "space_group": "Fm-3m", "share_of_atoms": 0.286, "formation_energy_eV_per_atom": -2.041, "structure_is_from": "the Materials Project"}], "energy_above_that_mixture_meV_per_atom": 55}, "structure": {"cell": {"a": 4.166, "c": 9.352}, "sites": [["Sr", "2g", 0, 0.5, 0.3537], ["Cu", "1a", 0, 0, 0], ["Te", "2g", 0, 0.5, 0.8392], ["F", "1c", 0.5, 0.5, 0.5], ["F", "1d", 0, 0, 0.5]], "relaxed_in": "r²SCAN", "before_relaxation": {"source": "a calculated one from the Open Quantum Materials Database", "space_group": "P-4m2", "cell": {"a": 4.149, "c": 9.355}, "sites": [["Sr", "2g", 0, 0.5, 0.3515], ["Cu", "1a", 0, 0, 0], ["Te", "2g", 0, 0.5, 0.8394], ["F", "1c", 0.5, 0.5, 0.5], ["F", "1d", 0, 0, 0.5]]}}, "notes_on_the_results": {"notes": ["Through its 4 Te and 4 F, Sr shares faces with 4 Sr, edges with 4 Sr and 2 Cu, and corners with 4 Sr and 4 Cu. Through its 4 Te, Cu shares edges with 4 Sr, and corners with 8 Sr and 4 Cu (Cu–Te–Cu 108°).", "The CuTe in the mixture lies 12 meV per atom below a measured form, which is in space group Pmmn (COD 1526237).", "No lower state came from starting with parallel or opposed spins."]}, "run_times": {"relaxation_and_ground_state": ["The learned potential PET-MAD, first guess at the structure, which DFT may not use (7 atoms): 13 s on 4 vCPUs (AMD EPYC).", "r²SCAN single point, 5 runs (7 atoms): from 11 s (294 k-points, light settings) to 23 s (576 k-points) on 4 vCPUs (AMD EPYC), summing to 87 s.", "r²SCAN relaxation (7 atoms, 256 k-points, 5 steps): 28 s on 4 vCPUs (AMD EPYC).", "r²SCAN single point, 5 runs (light settings): from 10 s (7 atoms, 300 k-points) to 31 s (14 atoms, 150 k-points, spin-polarised) on 4 vCPUs, summing to 1.8 min.", "r²SCAN single point, 2 runs (14 atoms, spin-polarised, light settings): 14 s (150 k-points) and 16 s (196 k-points) on 16 vCPUs (AMD EPYC).", "r²SCAN single point with band energies (7 atoms, 294 k-points, bands at 144 k-points): 27 s on 4 vCPUs (Intel Xeon).", "r²SCAN single point with density of states (7 atoms, 147 k-points, 1,176-point k-mesh for the density of states): 16 s on 4 vCPUs (AMD EPYC).", "r²SCAN+SOC single point with density of states (7 atoms, 147 k-points, 1,176-point k-mesh for the density of states): 28 s on 16 vCPUs (AMD EPYC).", "Together these used 34 vCPU-minutes."]}}